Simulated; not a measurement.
{"material": "amorphous SiO₂/largely crystalline HfO₂ with an oxide layer of 75% Sm and 25% Zr", "family": "dipole layers between amorphous silica and largely crystalline hafnia", "design": {"dopant": "Zr", "codopant": "Sm", "share": 75}, "added_cations_1e14_per_cm2": {"Sm": 5.44, "Zr": 1.81}, "method": "Learned potentials made this structure. NEP89 quenched the two films, and PET-MAD relaxed them, and then, with every mass set to 25 u, melted the middle of the stack at 5000 K, held it at 3200 K for 4.5 ps, cooled it to 1400 K in 9 ps and then to 100 K, and relaxed it. r²SCAN in our DFT code at 500 eV (PAW, Γ point, dipole correction) then relaxed it for up to 12 steps, towards 0.12 eV/Å. Atoms tagged 0 stayed where the potentials put them, and those tagged 2 moved as one body. The undoped stacks' and crystalline oxides' values were calculated beforehand in our DFT code, with the same PAW files. A threshold shift is the vacuum step of a blank, which is the same stack with a layer of HfO₂, less this stack's. The learned potential is poor for open 4f shells, so it melted Y in place of Sm, and only the DFT relaxation tells the two apart. There Sm is trivalent, with its 4f electrons held in the core, so their levels are left out of the gap.", "check_against_measurements": "This method missed its check: for six elements, differences between mean shifts were 0.32 V off, where 0.25 was allowed and predicting no change gives 0.44. That supports a large change's direction, and not its size. The other quantities are unchecked. No measured shift was compared for Sm. No measured shift was compared for Zr.", "limits": "There is no silicon channel, gate metal or fixed charge, and the layer was put at the interface by hand. The potentials have no explicit long-range electrostatics. PET-MAD's energies favour large dipoles more than r²SCAN's do, so it probably exaggerates differences between layers. The slab's free faces can set its gap. The melt's height is fixed by an assumed volume for each oxide, which the added thickness mostly repeats.", "note": "This is one small glass. Its step scatters from glass to glass by 0.6 to 1.2 V, depending on the layer, so only the mean of many is a prediction. A state's shares are as our DFT code divides it among the atoms, and another division would give other shares.", "caution": "Some of these results are doubtful; see the notes after them.", "zero_of_the_shifts": "The blank only adds HfO₂ to HfO₂, which should shift nothing, yet its vacuum step lies 0.26 ± 0.05 V from that of the stack with no layer, for an unknown cause. So the zero of these shifts is unsure by about that much, and those from the blank were mostly more negative than the measured ones.", "threshold_shift_of_all_cells_V": {"mean": -0.406, "standard_error": 0.067, "cells": 128, "mean_from_the_stack_with_no_layer": -0.142}, "r2SCAN": {"vacuum_step_hafnia_less_silica_eV": -0.786, "slab_gap_eV": 4.333, "highest_filled_state_shares": {"Si": 0.02, "O": 0.94, "Hf": 0.0, "Sm": 0.04, "Zr": 0.0}, "lowest_empty_state_shares": {"Si": 0.01, "O": 0.47, "Hf": 0.17, "Sm": 0.26, "Zr": 0.08}, "threshold_shift_V": -1.047, "largest_force_left_eV_per_angstrom": 0.119, "dopants": {"Sm": {"effective_coordination_number": 5.15, "oxygen_bond_angstrom": 2.324, "share_of_its_oxygens_on_Si": 0.54, "share_of_its_oxygens_on_Hf": 0.42}, "Zr": {"effective_coordination_number": 4.88, "oxygen_bond_angstrom": 2.052, "share_of_its_oxygens_on_Si": 0.4, "share_of_its_oxygens_on_Hf": 0.3}}, "Si_O_Si_bridges": 41, "oxygens_on_one_Si": 14, "O_O_bonds": 0}, "structure_from_the_learned_potentials": {"cell_angstrom": [10.5, 10.5, 29.0], "elements": "Si O O O O Si O Si O O O O O O O O Si O O O O Si Si O Si Si Si Si O O O O O O O O O Si O O O Si Si O O O Si O Si Si Si Si O O Si O O O O O O O Si Si O O Si Si O Si O O Hf O O O Hf O O Hf O Hf Hf Hf O O O Hf Hf Hf O O O O O O O O O O O Hf O Hf Hf O O O Hf Hf O Hf O Hf O O O O O Hf Hf O O O O O Hf O O O O Hf Hf O Hf O O O O O O O Hf Hf O O O O Sm Sm Sm O O O Zr Sm O O Zr Sm O Sm O O O", "tags": "111110011001101000000000011101110111111111001001100110110110101100000001212111111121211212121212122122221121111111212222212221112212211122221222111111111111111111111", "positions_angstrom": [[1.845, 9.81, 11.278], [5.75, 3.605, 10.729], [8.702, 10.076, 12.879], [2.827, 8.633, 11.864], [4.198, 10.43, 10.338], [8.188, 0.898, 6.675], [1.486, 5.811, 5.026], [3.385, 1.169, 13.114], [7.157, 10.323, 16.173], [5.612, 6.841, 7.022], [10.018, 4.666, 8.285], [8.287, 3.286, 9.939], [7.436, 5.923, 13.932], [2.063, 1.444, 7.646], [8.791, 9.196, 10.279], [3.98, 1.221, 5.697], [5.26, 0.381, 6.268], [0.76, 6.857, 7.341], [5.217, 0.581, 7.869], [10.128, 4.132, 5.779], [8.543, 2.496, 7.002], [6.962, 6.324, 7.821], [1.515, 7.2, 5.935], [6.756, 0.891, 5.863], [4.861, 9.972, 8.977], [1.534, 4.713, 11.027], [9.688, 2.585, 10.484], [9.055, 1.13, 13.343], [9.312, 0.175, 5.701], [4.265, 2.373, 12.51], [7.774, 5.32, 11.436], [3.01, 4.017, 10.905], [3.102, 7.544, 6.149], [0.428, 9.21, 11.871], [4.347, 10.384, 13.492], [2.164, 0.638, 12.177], [6.283, 9.349, 9.638], [1.192, 5.333, 14.146], [1.615, 10.234, 9.747], [10.329, 1.592, 9.311], [6.63, 5.422, 9.131], [7.022, 1.389, 15.62], [1.259, 4.335, 5.739], [4.125, 8.691, 8.284], [1.444, 5.688, 9.696], [7.865, 5.227, 6.956], [2.407, 1.551, 6.016], [8.934, 7.533, 12.323], [7.646, 6.562, 12.453], [0.943, 5.465, 8.162], [9.067, 4.085, 7.034], [7.79, 9.159, 9.003], [7.683, 1.617, 14.107], [0.387, 9.993, 7.565], [9.327, 9.024, 11.814], [10.247, 1.386, 14.396], [1.448, 0.438, 5.32], [9.286, 1.84, 11.878], [8.35, 6.39, 16.568], [7.754, 7.709, 8.254], [0.361, 3.617, 10.859], [8.077, 10.421, 8.02], [7.115, 4.381, 10.295], [4.419, 3.759, 11.665], [0.643, 8.482, 5.382], [5.111, 9.277, 5.944], [0.287, 9.986, 5.942], [4.492, 8.036, 6.827], [2.027, 2.975, 5.282], [0.948, 0.635, 8.566], [1.867, 4.512, 7.242], [1.323, 5.438, 12.466], [8.484, 9.753, 22.436], [8.75, 6.304, 20.124], [4.603, 9.746, 23.922], [3.441, 1.007, 18.451], [10.137, 0.899, 19.783], [1.092, 4.586, 18.361], [2.704, 1.634, 14.487], [2.252, 6.222, 18.726], [3.517, 9.709, 20.257], [4.958, 8.015, 19.815], [0.649, 0.992, 23.532], [2.358, 9.717, 18.477], [7.369, 1.004, 22.152], [0.79, 6.318, 20.127], [0.505, 9.495, 15.298], [5.9, 0.999, 23.546], [7.502, 6.243, 18.461], [3.241, 6.237, 22.441], [0.844, 9.684, 19.926], [1.794, 9.739, 23.96], [6.019, 6.284, 20.019], [4.603, 6.241, 23.923], [3.593, 4.467, 18.231], [1.795, 6.236, 23.96], [2.062, 2.634, 16.636], [7.048, 6.253, 23.974], [1.798, 2.738, 23.959], [6.379, 4.529, 18.277], [4.653, 4.496, 21.958], [0.651, 7.99, 23.537], [4.649, 0.994, 21.96], [0.65, 4.489, 23.536], [2.246, 2.808, 18.607], [3.541, 7.95, 18.332], [4.606, 2.748, 23.915], [8.754, 2.769, 20.302], [7.502, 2.746, 18.63], [10.148, 8.03, 19.816], [8.855, 4.387, 18.264], [4.886, 1.025, 19.868], [2.656, 4.859, 14.672], [10.132, 4.481, 19.802], [9.896, 1.004, 21.949], [3.515, 2.805, 20.298], [9.9, 7.998, 21.953], [4.653, 7.989, 21.964], [9.853, 9.753, 23.907], [5.9, 4.499, 23.548], [8.486, 6.252, 22.441], [3.502, 6.198, 20.3], [7.371, 8.001, 22.156], [7.049, 2.75, 23.968], [7.046, 9.75, 23.965], [8.75, 9.737, 20.301], [4.95, 4.51, 19.814], [6.049, 9.755, 20.052], [2.122, 0.989, 22.144], [9.854, 6.247, 23.914], [8.745, 0.996, 18.39], [8.484, 2.753, 22.437], [3.239, 9.74, 22.443], [0.729, 2.631, 19.924], [7.448, 9.845, 18.54], [1.015, 7.799, 18.008], [9.898, 4.501, 21.952], [2.127, 7.988, 22.151], [7.371, 4.506, 22.157], [2.123, 4.489, 22.146], [6.03, 2.778, 20.098], [9.857, 2.749, 23.909], [5.902, 7.996, 23.55], [3.239, 2.741, 22.438], [4.695, 4.996, 12.648], [1.023, 6.892, 14.722], [7.679, 2.604, 16.48], [4.368, 7.907, 14.586], [10.053, 7.823, 16.306], [4.908, 9.884, 15.716], [8.349, 4.543, 15.514], [10.332, 4.612, 14.644], [6.257, 7.399, 12.325], [8.959, 8.364, 18.191], [5.296, 6.112, 14.136], [2.193, 8.576, 14.204], [5.561, 4.808, 15.497], [0.89, 0.704, 17.912], [1.174, 0.927, 15.807], [4.963, 9.078, 11.841], [2.82, 9.934, 16.285], [3.864, 3.353, 15.646], [6.362, 8.048, 18.175], [6.214, 1.043, 18.308], [5.396, 1.576, 15.507]]}, "structure_after_r2SCAN": {"cell_angstrom": [10.5, 10.5, 29.0], "elements": "Si O O O O Si O Si O O O O O O O O Si O O O O Si Si O Si Si Si Si O O O O O O O O O Si O O O Si Si O O O Si O Si Si Si Si O O Si O O O O O O O Si Si O O Si Si O Si O O Hf O O O Hf O O Hf O Hf Hf Hf O O O Hf Hf Hf O O O O O O O O O O O Hf O Hf Hf O O O Hf Hf O Hf O Hf O O O O O Hf Hf O O O O O Hf O O O O Hf Hf O Hf O O O O O O O Hf Hf O O O O Sm Sm Sm O O O Zr Sm O O Zr Sm O Sm O O O", "tags": "111110011001101000000000011101110111111111001001100110110110101100000001212111111121211212121212122122221121111111212222212221112212211122221222111111111111111111111", "positions_angstrom": [[1.938, 9.786, 11.174], [5.765, 3.566, 10.656], [8.75, 10.018, 12.789], [2.922, 8.61, 11.72], [4.194, 10.466, 10.317], [8.188, 0.898, 6.675], [1.486, 5.811, 5.026], [3.361, 1.192, 13.04], [7.226, 10.355, 16.007], [5.612, 6.841, 7.022], [10.018, 4.666, 8.285], [8.267, 3.248, 9.777], [7.516, 5.858, 13.72], [2.063, 1.444, 7.646], [8.843, 9.194, 10.216], [3.98, 1.221, 5.697], [5.26, 0.381, 6.268], [0.76, 6.857, 7.341], [5.217, 0.581, 7.869], [10.128, 4.132, 5.779], [8.543, 2.496, 7.002], [6.962, 6.324, 7.821], [1.515, 7.2, 5.935], [6.756, 0.891, 5.863], [4.861, 9.972, 8.977], [1.535, 4.684, 10.98], [9.658, 2.597, 10.395], [8.933, 1.12, 13.183], [9.312, 0.175, 5.701], [4.311, 2.347, 12.429], [7.906, 5.267, 11.255], [2.98, 3.927, 10.831], [3.102, 7.544, 6.149], [0.515, 9.166, 11.767], [4.21, 10.384, 13.511], [2.164, 0.615, 12.09], [6.298, 9.367, 9.622], [1.227, 5.416, 14.048], [1.662, 10.213, 9.668], [10.337, 1.597, 9.268], [6.571, 5.408, 9.089], [6.91, 1.368, 15.389], [1.259, 4.335, 5.739], [4.125, 8.691, 8.284], [1.462, 5.683, 9.675], [7.865, 5.227, 6.956], [2.407, 1.551, 6.016], [9.047, 7.484, 12.205], [7.754, 6.508, 12.266], [0.943, 5.465, 8.162], [9.067, 4.085, 7.034], [7.796, 9.16, 8.989], [7.484, 1.512, 13.837], [0.387, 9.993, 7.565], [9.417, 8.988, 11.724], [10.029, 1.561, 14.271], [1.448, 0.438, 5.32], [9.174, 1.804, 11.723], [8.112, 6.577, 16.244], [7.754, 7.709, 8.254], [0.314, 3.625, 10.837], [8.077, 10.421, 8.02], [7.116, 4.34, 10.193], [4.416, 3.726, 11.567], [0.643, 8.482, 5.382], [5.111, 9.277, 5.944], [0.287, 9.986, 5.942], [4.492, 8.036, 6.827], [2.027, 2.975, 5.282], [0.948, 0.635, 8.566], [1.867, 4.512, 7.242], [1.375, 5.482, 12.374], [8.363, 9.942, 22.111], [8.635, 6.428, 19.805], [4.482, 9.936, 23.597], [3.271, 1.208, 18.151], [10.03, 1.066, 19.483], [0.962, 4.799, 18.059], [2.583, 1.809, 14.288], [2.106, 6.432, 18.396], [3.386, 9.883, 19.927], [4.8, 8.221, 19.489], [0.528, 1.181, 23.208], [2.176, 9.894, 18.174], [7.248, 1.194, 21.828], [0.685, 6.507, 19.825], [0.424, 9.679, 14.893], [5.78, 1.188, 23.221], [7.376, 6.459, 18.131], [3.12, 6.427, 22.117], [0.717, 9.856, 19.682], [1.673, 9.929, 23.635], [5.894, 6.524, 19.65], [4.482, 6.43, 23.599], [3.488, 4.632, 17.909], [1.675, 6.426, 23.636], [1.85, 2.79, 16.408], [6.928, 6.442, 23.649], [1.677, 2.927, 23.635], [6.272, 4.704, 17.998], [4.532, 4.686, 21.634], [0.53, 8.179, 23.212], [4.528, 1.184, 21.636], [0.529, 4.679, 23.211], [2.116, 3.043, 18.331], [3.42, 8.153, 17.953], [4.485, 2.938, 23.59], [8.617, 3.005, 19.981], [7.358, 2.906, 18.335], [10.032, 8.196, 19.53], [8.747, 4.542, 17.874], [4.734, 1.199, 19.554], [2.72, 5.084, 14.593], [9.981, 4.67, 19.477], [9.775, 1.193, 21.624], [3.4, 3.003, 19.992], [9.78, 8.187, 21.628], [4.532, 8.178, 21.639], [9.732, 9.942, 23.582], [5.779, 4.689, 23.223], [8.366, 6.442, 22.117], [3.38, 6.403, 19.951], [7.25, 8.19, 21.831], [6.928, 2.94, 23.643], [6.925, 9.94, 23.64], [8.646, 9.913, 19.996], [4.838, 4.705, 19.496], [5.928, 9.915, 19.784], [2.002, 1.179, 21.82], [9.734, 6.437, 23.59], [8.601, 1.175, 18.144], [8.364, 2.943, 22.112], [3.118, 9.93, 22.118], [0.587, 2.814, 19.597], [7.342, 10.019, 18.295], [0.85, 8.027, 17.734], [9.777, 4.69, 21.628], [2.006, 8.177, 21.827], [7.25, 4.696, 21.833], [2.002, 4.678, 21.822], [5.889, 2.946, 19.777], [9.736, 2.938, 23.584], [5.781, 8.186, 23.226], [3.118, 2.93, 22.113], [4.67, 5.003, 12.496], [0.904, 6.961, 14.599], [7.54, 2.618, 16.214], [4.527, 7.923, 14.397], [9.817, 8.088, 15.949], [4.896, 9.676, 15.879], [8.437, 4.543, 15.384], [10.448, 4.565, 14.498], [6.368, 7.326, 12.106], [8.727, 8.414, 17.978], [5.396, 6.111, 13.938], [2.204, 8.646, 14.018], [5.644, 4.804, 15.276], [0.674, 0.761, 17.601], [1.058, 1.079, 15.538], [5.105, 9.142, 11.889], [2.659, 10.041, 16.064], [3.864, 3.41, 15.523], [6.117, 8.33, 17.751], [6.063, 1.173, 18.019], [5.294, 1.467, 15.363]]}, "notes_on_the_results": {"known_limit": "Where our DFT code holds a lanthanide's 4f shell in the core, it uses pslibrary's PAW files with an added f projector. That projector was set by agreement with VASP, so a repeat in VASP isn't wholly independent. "}, "run_times": ["melt and quench of 2 cells with the learned potential PET-MAD, 64 runs (165 atoms): 2,221 to 6,675 s each on 4 vCPUs (AMD EPYC, Intel Xeon).", "r²SCAN relaxation in our DFT code, 128 runs (165 atoms): 161 to 1,222 s each on 16 vCPUs (AMD EPYC, Intel Xeon).", "HSE06 single point in our DFT code, 4 runs (165 atoms): 526 to 1,057 s each on 16 vCPUs (AMD EPYC, Intel Xeon)."]}